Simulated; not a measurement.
{"fragment": "Ti(N(CH3)2)2", "formula": "TiC4H12N2", "face": "C54-TiSi₂(131)", "about": "Part of a network of reactions for the thermal atomic layer deposition of TiSi2 on itself. The slab was cut from the crystal at rev-vdW-DF2's lattice (a = 4.805, b = 8.267, c = 8.541 Å), and is 7.5 Å thick, with its lowest 50% of atoms held and Si and Ti outermost. In rev-vdW-DF2 its surface energy is 10% above that of the lowest face that was tried, (111), at chemical potentials midway between those of the film's equilibria with its two neighbouring solids. In rev-vdW-DF2's tests of this slab with Cl, CO and an adatom, a finer k-mesh than the energies' moved an energy of adsorption by up to 0.01 eV (0.8%), a wider cell (where the site was the same) by 0.008 eV (0.5%), and more held layers by 0.01 eV (0.7%), where the percentages are of those energies' mean size. By rev-vdW-DF2's static energies this ending would take up more Si even at the film's Si-poor limit, so a lone fragment here binds to a face that would probably be partly covered. The film is taken to be this form of the crystal, though it may grow in another, or be amorphous.", "method": "Plane-wave PAW DFT. rev-vdW-DF2 made the structures and vibrations, from starts that learned potentials proposed, and r²SCAN+rVV10, optB88-vdW and RPBE are single points on those structures. optB88-vdW is close kin to rev-vdW-DF2, so their agreement shows little, and RPBE has no dispersion, so it binds large fragments too weakly. A star marks what is adsorbed. Each fragment is alone in its cell on a clean face, where a film that grows is crowded and rough. Energies are electronic, with no zero-point energy unless they say so. The slab is Ti24Si48, with its lowest 36 atoms held, in a cell of 1.11 nm² by 25 Å, with a dipole correction. Its k-mesh is 2×2 shifted for structures and 3×3 shifted for energies, which are extrapolated from a Gaussian smearing of 0.2 eV. Each energy had a search for lower electronic states. rev-vdW-DF2's also tested for a magnet, and the other methods have spin only where it found one. Free molecules and solids were relaxed in rev-vdW-DF2 too, in cells and meshes of their own, and each method has one cutoff for them and the slab. Atoms count as bonded within 1.22 times the sum of their covalent radii plus 0.1 Å, and hollows of different stacking aren't told apart. Wavenumbers are with the slab held still, so by the reduced mass the stretch of a bond to one of its atoms is too low, by up to about half where that atom is much the lighter.", "search": "The learned potential PET-MAD relaxed 112 starts, which were made by docking it at random sites. It then tried 96 changes to the lowest. Another learned potential relaxed 144 more starts. DFT relaxed 4 of the proposed structures.", "known_errors": ["Against 9 binding energies of H, O and small molecules on Ru, Rh and Ir, derived from measurements, the mean absolute error was 0.33 eV (29% of the mean size) in rev-vdW-DF2, 0.49 (43%) in r²SCAN+rVV10, 0.33 (29%) in optB88-vdW and 0.29 (25%) in RPBE. In rev-vdW-DF2, all of them were too strong. RPBE's error is mostly that of NH₃ and two alkanes, which it binds too weakly or not at all. In rev-vdW-DF2, 7 differences between them of over 0.2 eV (0.61 on average) were 25% off, and 100% had the right sign. So rev-vdW-DF2 missed our pass mark (0.2 eV and 25%, with differences under 50% off and 85% right in sign). Trends between faces are barely tested. No measured case had a halogen, a precursor or a large ligand, or was on Mo or a compound.", "In all 26 whole reactions that were checked against tabulated enthalpies (of metal halides, carbonyls and RuO₄), all four methods put the way from the gaseous precursor to the film too far uphill, by a mean 1.6 to 1.9 eV a molecule (47% to 57% of the mean size). Their spread doesn't show this error, and how it's shared among the steps is unknown.", "A random 75 early fragments were searched again, about three times as hard and from another seed. In rev-vdW-DF2 that found a state over 0.1 eV lower (3% of a mean formation energy) in 6 of them, by at most 0.8 eV. The larger ones among them had had about 50 to 65 starts on PET-MAD, where later ones have 112."], "formation_energy_eV": {"reaction": "Ti(solid) + 4 CH4(g) + 2 NH3(g) → Ti(N(CH3)2)2* + 5 H2(g)", "rev-vdW-DF2": -0.11, "r²SCAN+rVV10": 0.1, "optB88-vdW": -0.3, "RPBE": 2.15, "range": "2.45 eV, 368% of their mean size (0.40 eV without RPBE)", "signs": "differ"}, "in_rev-vdW-DF2": {"bonded": "Ti to 3 Si and 2 Ti; N to 1 Ti (×2)", "bonds_to_the_slab_Å": {"Ti1–Si(s)": [2.5, 2.57, 2.78], "Ti1–Ti(s)": [2.9, 2.9], "N6–Ti(s)": [2.16], "N15–Ti(s)": [2.15]}, "own_bonds_Å": {"Ti1–N6": 2.05, "C2–N6": 1.47, "N6–C7": 1.47, "Ti1–N15": 2.08, "C11–N15": 1.47, "Ti1–C16": 2.5, "N15–C16": 1.46, "Ti1–H17": 2.13}, "bader_charge_e": 0.2, "bader_charges_e": {"Ti1": 1.41, "C2": 0.26, "N6": -1.19, "C7": 0.3, "C11": 0.3, "N15": -1.18, "C16": 0.26}, "work_function_eV": {"clean": 4.38, "with_it": 3.28}, "d_band_centre_of_the_bonded_atoms_when_clean_eV": 0.95, "largest_move_of_a_slab_atom_Å": 0.18, "wavenumbers_cm-1": "68 78 96 102 118 141 174 179 183 203 205 212 233 236 253 268 280 355 386 480 497 872 882 1025 1036 1057 1066 1092 1104 1109 1114 1194 1198 1355 1383 1391 1401 1406 1414 1420 1430 1439 1446 1452 1504 2602 2849 2866 2872 2884 2908 2917 2923 2931 2938 2993 3001", "structure_Å": "Ti1 0.00 0.00 1.48; C2 2.29 -0.54 2.88; H3 1.89 -1.46 2.41; H4 1.97 -0.50 3.94; H5 3.39 -0.64 2.83; N6 1.83 0.66 2.15; C7 2.13 1.88 2.91; H8 3.22 2.00 3.05; H9 1.76 2.77 2.38; H10 1.66 1.85 3.91; C11 -0.85 -2.65 3.06; H12 -0.36 -2.27 3.98; H13 -0.17 -3.35 2.56; H14 -1.75 -3.22 3.36; N15 -1.21 -1.56 2.14; C16 -2.04 -0.56 2.81; H17 -1.88 0.48 2.37; H18 -1.83 -0.49 3.89; H19 -3.13 -0.71 2.65; Si(s) 0.84 -1.00 -0.65; Si(s) -1.89 0.26 -0.55; Si(s) -0.30 2.14 0.09; Ti(s) -1.34 -2.15 0.08; Ti(s) 2.33 0.98 0.07"}, "run_times": ["a search for a fragment's poses with the learned potential PET-MAD (91 atoms): 1,796 s on 16 vCPUs (Intel Xeon).", "relaxations with a learned potential, and not DFT (91 atoms): 43 s on one shared H100.", "rev-vdW-DF2 relaxation of a slab, 5 runs (72 to 91 atoms): 31 to 458 s each on 16 vCPUs (AMD EPYC, Intel Xeon).", "rev-vdW-DF2 single point on a slab, with a search for lower electronic states, 3 runs (72 to 91 atoms): 14 to 344 s each on 16 vCPUs (AMD EPYC).", "r²SCAN+rVV10 single point on a slab, with a search for lower electronic states, 2 runs (72 to 91 atoms): 104 to 149 s each on 16 vCPUs (AMD EPYC).", "optB88-vdW single point on a slab, with a search for lower electronic states, 2 runs (72 to 91 atoms): 31 to 41 s each on 16 vCPUs (AMD EPYC).", "RPBE single point on a slab, with a search for lower electronic states, 2 runs (72 to 91 atoms): 40 to 43 s each on 16 vCPUs (AMD EPYC, Intel Xeon).", "rev-vdW-DF2 force constants of an adsorbate by finite differences in the DFT code, 4 runs (91 atoms): 429 to 1,068 s each on 16 vCPUs (AMD EPYC, Intel Xeon)."]}